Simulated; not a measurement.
{"formula": "CaW3O9", "space_group": "P2_1/m", "property": "orbital make-up of the electronic states", "method": {"name": "r²SCAN+U (U = 3 eV on W), with Löwdin's projections of the states", "program": "our DFT code", "known_error": "In our tests on eleven compounds of Cr to Ni, VASP's U, which acts on other orbitals than our DFT code's, gave the d states 1 to 9 points more of the valence edge, in one made the lowest empty state another band's, and moved the d states' centre up by up to 0.4 eV and the anion's p down by up to 0.6 in the five where those were compared, while another choice of orbitals often changes a share by 10 to 60% of itself."}, "notes": ["Our DFT code projects the states on free atoms' orbitals, made orthogonal by Löwdin's method, and our own script averages over energy, so counts and shares are approximate.", "A shell's centre is the mean energy of the middle 80% of its filled states, over all its element's atoms, and its marks are the means around their 10% and 90% points. Its count includes its share of the bonds, so a formally empty shell has one too.", "What a shell has below the lowest energy that is counted, as in the 2s bands of N, O and F, is left out, so its count can be short.", "Energies are from the Fermi level, and states are counted down to −12 eV. A shell may have gaps between its marks, so its centre is a mean and needn't be a level. Weight in a distant band can pull a mark far out, and the centre too.", "The U lowers the filled states of the shell that it acts on and raises the empty ones, so these figures depend on its size.", "Densities of states are of both spins, and are converged to about 5%, except beside narrow peaks and in dips. Those at the Fermi level are averaged over about 0.1 eV, so beside a steep edge they take in its tail.", "The rest of the states lies in shells that aren't named, such as most elements' outer s, or in no orbital, as between the atoms. Most metals' empty p shells aren't projected on, so their neighbours' counts and shares take in part of that weight.", "The empty d shell of Ca is projected on for the shares, and not for the counts.", "The d shell of Ca is wide enough to take in part of the neighbours' states, so its weight at the Fermi level can be too high.", "These states are calculated without spin–orbit coupling, which would split W 5d.", "The remaining notes are on the crystal's structure and ground state.", "The magnetic orders were compared without spin–orbit coupling, which is strong on W, and can change which is lowest.", "r²SCAN+U can choose the wrong magnetic order, or give one to a crystal that really has none.", "A U can give moments to a compound with one d electron that really has none, as it does the metal SrVO₃, and VO₂, whose ions really pair."], "caution": "The crystal's structure or ground state is in some doubt; see the notes after the results.", "values": {"filled_shells": {"W 5d": {"electrons_per_atom": 3.2, "centre_eV": -6.45, "lower_mark_eV": -8.7, "upper_mark_eV": -1.6}, "O 2p": {"electrons_per_atom": 4.9, "centre_eV": -5.54, "lower_mark_eV": -8.2, "upper_mark_eV": -3.7}}, "states_at_the_fermi_level_per_eV_per_atom": 0.11, "mean_states_per_eV_per_atom_in_ranges_from_the_fermi_level": {"−1.5 to 0 eV": 0.088, "−0.3 to 0 eV": 0.078, "0 to 0.3 eV": 0.12, "0 to 1.5 eV": 0.38}, "shares_at_the_fermi_level_percent": {"W 5d": 70, "O 2p": 27, "the rest": 3}, "states_at_the_fermi_level_per_eV_per_atom_of_its_element": {"Ca 3d": 0.007, "W 5d": 0.33, "O 2p": 0.044}}, "structure": {"cell": {"a": 5.351, "b": 7.45, "c": 8.174, "beta": 92.57}, "sites": [["Ca", "2e", 0.0354, 0.25, 0.4409], ["W", "2a", 0, 0, 0], ["W", "4f", 0.4689, 0.0025, 0.6939], ["O", "2e", 0.0715, 0.25, 0.9846], ["O", "2e", 0.3695, 0.25, 0.6707], ["O", "2e", 0.4389, 0.25, 0.3112], ["O", "4f", 0.1661, 0.5542, 0.7856], ["O", "4f", 0.2742, 0.5378, 0.4727], ["O", "4f", 0.3173, 0.5419, 0.134]], "relaxed_in": "r²SCAN+U (U = 3 eV on W)", "starting_structure": "a calculated one from the Alexandria database"}, "ground_state": {"method": "r²SCAN+U", "program": "our DFT code", "energy_above_hull_meV_per_atom": 19, "magnetic_order": "ferromagnetic"}, "notes_on_the_results": {"notes": ["Within 1.5 eV of the Fermi level the density of states, per eV and atom and averaged over about 0.1 eV, is highest (0.72) at +1.30 eV. Within 1.5 eV of the Fermi level it is lowest (0.040) at −0.40 eV.", "The remaining notes are on the crystal's structure and ground state.", "The electrons with a U may settle in several states, and this is the lowest that a search found in this cell.", "The crystal comes out as a metal with its U, which suits insulators: a U favours moments, and an order of charges or orbitals that would open a gap can be missed."]}, "run_times": {"this_property": ["Our DFT code, r²SCAN+U single point with density of states, 2 runs (26 atoms, 175 k-points, 864-point k-mesh for the density of states, spin-polarised): 3.3 to 3.5 min each on 16 vCPUs (AMD EPYC).", "Of these, the runs added for the analysis of the shells (methods run: r²SCAN+U) used 56 vCPU-minutes.", "Of these, the runs added for the analysis of the Fermi level (methods run: r²SCAN+U) used 53 vCPU-minutes.", "A calculation may also rest on runs that weren't added for it."]}}